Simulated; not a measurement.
{"title": "C₂H₄(g) → C₂H₄*, at the two atoms of one dimer (bare Si and bare Si) on otherwise H-covered 3C-SiC(001)-2×1", "sort": "addition to dangling bonds", "process": "epitaxy on 3C-SiC from the vapour, or its doping, pretreatment or contamination", "equation": "C₂H₄(g) → C₂H₄*", "surface": "H-covered 3C-SiC(001)-2×1: rows of dimers, eight to a cell, on the face that ends in Si. Each dangling bond bears H, except at the reacting site. The site is the two atoms of one dimer (Si and Si), which are bare. What it costs to uncover a site isn't counted. In the equation, * marks a group on the surface.", "molecules": ["ethylene"], "series": [{"series": "addition to dangling bonds, as the crystal changes (reaction: C₂H₄(g) → C₂H₄*; face: (001)-2×1; cover of the other sites: H; site: the two atoms of one dimer)", "what_changes": "the crystal", "here": "3C-SiC, at the two atoms of one dimer (bare Si and bare Si)"}, {"series": "addition to dangling bonds, as the reaction changes (crystal: 3C-SiC; face: (001)-2×1; cover of the other sites: H; at the two atoms of one dimer (bare Si and bare Si))", "what_changes": "the reaction", "here": "C₂H₄(g) → C₂H₄*"}], "method": {"slab": "The slab has 7 atomic layers, and was built at the bulk's r²SCAN+rVV10 lattice constants. Its lowest two layers are held, as is the underside's ending of H on dimers. The top's reconstruction and cover were chosen, and weren't tested against others. For this record DFT relaxed all but the 48 held atoms of the slab's 142 (Si₆₄C₄₈H₃₀), in a periodic cell of 12.31 by 12.31 Å at 90° (1.52 nm²) that is 25 Å high.", "dft": "Plane-wave PAW DFT in our DFT code, with a cutoff of 510 eV (around which the plane waves fade out), a 2×2 mesh of k-points shifted from Γ by 0.5 and 0.5 of a step, Gaussian smearing of 0.02 eV and a dipole correction. Each gas is one molecule in a box, at the same cutoff. Structures were converged on r²SCAN+rVV10's own forces, to 0.03 eV/Å unless a doubt says otherwise, by our optimiser, in which a learned potential only chooses the next point. Each energy is then a single point with a search for lower electronic states, magnetic ones included. The values in HSE06-D3(BJ), rev-vdW-DF2 and RPBE are such single points on r²SCAN+rVV10's structures, and not those methods' own minima or saddles. RPBE has no dispersion term, so can put a state that dispersion binds, as it does a large adsorbed molecule, far too high.", "search": "Paths were searched with the potential PET-MAD (PET-MAD-S 1.6, learned from r²SCAN without spin), with D3(BJ) added. From 1 choice of reacting atoms it relaxed 110 poses with the bonds half made, tried to climb from 7 of them to saddles, and drove the bonds from 10 other starts, and found 13 paths, repeats included. One of the lowest paths was then tried in DFT. A lower path, or another reaction altogether, may exist. Any barrier between the gas and the path's start wasn't searched for in DFT.", "zero_point_terms": "They are harmonic, from the vibrations of 14 atoms at and around the reacting bonds, with all the others held. Each is for r²SCAN+rVV10's own states, and needn't suit a method whose value is between others."}, "known_errors": ["This sort of step missed our check against measurements. Against the measured activation energy of acetylene's sticking on Si(001), with zero-point terms added and the lowest of our mechanisms, r²SCAN+rVV10 was 0.50 eV too low (311% of its size). On the same structures the error was 0.48 eV (302%) in HSE06-D3(BJ), 0.41 eV (255%) in rev-vdW-DF2, 0.01 eV (6%) in RPBE. An apparent activation energy of sticking is only a rough measure of the saddle's energy from the gas.", "In 94 random steps of this kind, a second search with two to four times the tries found a path more than 0.1 eV lower, or one with no barrier, in 6, where barriers averaged 1.0 eV. Six slower ones hadn't ended, and neither search can find a mechanism that wasn't among its routes.", "On our structures, mostly of non-metals, VASP's single points repeated 133 of r²SCAN+rVV10's barriers to 0.008 eV on average (1% of their mean size), and 159 reaction energies to 0.012 eV (1%). A finer k-mesh moved such values by under 0.01 eV on average (under 1%), and by 0.17 eV at most.", "Energies are electronic ones, extrapolated to no smearing, with no zero-point, thermal or entropy terms and no spin–orbit coupling. They hold for this slab and coverage, and the slab's size wasn't varied for this case."], "doubts": ["Some of these results are doubtful; see the notes after them."], "reacting_bonds": {"site_and_mechanism": "one C atom bonds to each site", "bonds_to_form": ["C143–Si11", "C144–Si12"]}, "outcome": "No barrier was found along this path. DFT followed it downhill to the reacted state. It starts 0.12 eV below the reactants apart, with the gas's nearest atom 2.9 Å from one of the surface's. The gas can also stay whole, as the adsorbed complex, and the barrier from that is unknown.", "values": [{"quantity": "barrier from the path's start to its end", "definition": "No saddle was found, in r²SCAN+rVV10. The other methods didn't test that.", "eV": {"r²SCAN+rVV10": 0.0}}, {"quantity": "adsorption energy, with a bond of the step's already formed", "definition": "The energy of the adsorbed complex less that of the reactants apart. In that state Si12–C144 formed already, so the step has begun. Only places near the reacting sites were searched.", "eV": {"r²SCAN+rVV10": -1.22, "HSE06-D3(BJ)": -1.21, "rev-vdW-DF2": -0.7, "RPBE": -0.2}, "agreement": "The slab's 3 methods with dispersion agree on the sign, and span 0.52 eV, or 43% of r²SCAN+rVV10's value. RPBE, without dispersion, has the same sign as r²SCAN+rVV10.", "zero_point_term_to_add_eV": {"r²SCAN+rVV10": 0.03}}, {"quantity": "reaction energy", "definition": "The energy of the path's end less that of the reactants apart. It's negative where the step releases energy. The product is the minimum in which this path ends, and may not be the lowest.", "eV": {"r²SCAN+rVV10": -2.89, "HSE06-D3(BJ)": -3.11, "rev-vdW-DF2": -2.56, "RPBE": -1.95}, "agreement": "The slab's 3 methods with dispersion agree on the sign, and span 0.55 eV, or 19% of r²SCAN+rVV10's value. RPBE, without dispersion, has the same sign as r²SCAN+rVV10.", "zero_point_term_to_add_eV": {"r²SCAN+rVV10": 0.11}}], "notes": ["HSE06-D3(BJ)'s values are less sure, since the program warned of the surface before the step and the adsorbed complex (dispersion reference change, changed order).", "rev-vdW-DF2's values are less sure, since the program warned of the adsorbed complex (changed order).", "RPBE's values are less sure, since the program warned of the adsorbed complex (changed order)."], "states": {"about": "All of these are r²SCAN+rVV10's, unless a key names another method. An atom's number is its place in the cell, and a bonded neighbour is any atom within about 1.3 times the sum of the covalent radii, which at a saddle can be a mere contact. Energies count from the surface before the step, with any arriving gas far away. Stiff vibrations are the harmonic ones above 1300 cm⁻¹, of the atoms around the reacting bonds alone. Bader's charges are left out where their basins were doubtful, and on a slab with covalent bonds between like atoms, where their signs can mislead. Löwdin's are on another scale, and are too positive by the electrons that their orbitals miss, as their mean shows. Atoms' moments are Hirshfeld's. A slab's gap and edges are those of the whole thin slab at its k-points, surface states and underside included, so they aren't the material's own. Those points omit Γ, so they can overstate even the slab's gap, and serve only to compare states. Where a molecule has no bound empty level, its LUMO is a state of its box. The dipole is the whole cell's, and is positive where its positive end is on top.", "in_order": [{"state": "the surface before the step", "is": "a minimum", "bonded_neighbours_Å": {"Si11": "C23 1.99, C27 1.99, Si12 2.37", "Si12": "C24 1.83, C28 1.83, Si11 2.37"}, "loewdin_charges_e": {"Si11": 0.19, "Si12": 0.81, "mean of all atoms": 0.04}, "gap_eV": {"r²SCAN+rVV10": 1.06, "HSE06-D3(BJ)": 1.6}, "band_edges_from_the_vacuum_eV": {"r²SCAN+rVV10": {"highest_filled": -4.86, "lowest_empty": -3.8}, "HSE06-D3(BJ)": {"highest_filled": -5.11, "lowest_empty": -3.51}}, "dipole_e_Å": 0.04}, {"state": "the arriving gas", "is": "a molecule of C₂H₄", "stiff_vibrations_per_cm": [1384, 1472, 1683, 3119, 3139, 3196, 3226], "bonded_neighbours_Å": {"C143": "H145 1.08, H146 1.08, C144 1.32", "C144": "H148 1.08, H147 1.08, C143 1.32"}, "loewdin_charges_e": {"C143": -0.29, "C144": -0.29, "mean of all atoms": 0.04}, "homo_lumo_gap_eV": {"r²SCAN+rVV10": 6.24, "HSE06-D3(BJ)": 7.1}}, {"state": "the adsorbed complex", "is": "a minimum off the path, the lowest that was found with the gas whole, which may lie at another site", "energy_eV": -1.22, "lengths_Å": {"C144–Si12": 1.91, "H147–Si12": 2.38}, "stiff_vibrations_per_cm": [1418, 1453, 2971, 3084, 3136, 3244], "bonded_neighbours_Å": {"Si12": "C24 1.89, C28 1.90, C144 1.91, Si11 2.38", "C144": "H148 1.09, H147 1.10, C143 1.47, Si12 1.91", "H147": "C144 1.10"}, "loewdin_charges_e": {"Si12": 0.82, "C144": -0.51, "H147": 0.21, "mean of all atoms": 0.04}, "moments_muB": {"cell": 2.0, "C143": 0.66, "Si11": 0.57, "Si12": 0.12}, "gap_eV": {"r²SCAN+rVV10": 1.41, "HSE06-D3(BJ)": 1.96}, "dipole_e_Å": 0.17}, {"state": "the path's start", "is": "no minimum, but the point from which DFT's free relaxation began, as the potential's search placed it", "energy_eV": -0.12, "lengths_Å": {"C143–Si11": 3.37, "C144–Si12": 3.7}}, {"state": "the path's end", "is": "a minimum", "energy_eV": -2.89, "lengths_Å": {"C143–Si11": 1.93, "C144–Si12": 1.93}, "stiff_vibrations_per_cm": [1416, 1424, 3029, 3038, 3075, 3095], "bonded_neighbours_Å": {"Si11": "C23 1.88, C27 1.88, C143 1.93, Si12 2.29", "Si12": "C24 1.88, C28 1.88, C144 1.93, Si11 2.29", "C143": "H145 1.09, H146 1.09, C144 1.58, Si11 1.93", "C144": "H147 1.09, H148 1.09, C143 1.58, Si12 1.93"}, "loewdin_charges_e": {"Si11": 0.78, "Si12": 0.78, "C143": -0.53, "C144": -0.53, "mean of all atoms": 0.04}, "gap_eV": {"r²SCAN+rVV10": 2.16, "HSE06-D3(BJ)": 2.7}, "dipole_e_Å": 0.28}]}, "structures": {"about": "Positions in Å of the reacting groups and the atoms that hold them, with the vacuum along +z. The slab is periodic in its plane, so two bonded atoms may be printed a cell apart. The minima and saddles are r²SCAN+rVV10's.", "the path's start": "Si11 6.27 6.16 14.00; Si12 8.63 6.16 13.56; C23 6.17 4.61 12.75; C24 9.23 4.61 12.77; C27 6.17 7.70 12.75; C28 9.23 7.70 12.77; C143 7.13 5.93 17.25; C144 8.46 5.91 17.25; H145 6.54 5.03 17.18; H146 6.58 6.86 17.30; H147 9.01 4.97 17.19; H148 9.04 6.82 17.31", "the path's end": "Si11 6.55 6.16 13.71; Si12 8.84 6.16 13.71; C23 6.14 4.58 12.77; C24 9.25 4.58 12.77; C27 6.14 7.73 12.77; C28 9.25 7.73 12.77; C143 6.90 6.15 15.60; C144 8.48 6.16 15.60; H145 6.50 5.28 16.11; H146 6.50 7.03 16.11; H147 8.89 5.28 16.11; H148 8.89 7.03 16.11"}, "notes_on_the_results": {"doubts": ["The total spin changes between the reactants apart and the adsorbed complex. The crossing between the spin states wasn't calculated, and may lie higher or slow the step.", "The program warned of the electronic state or energy of the adsorbed complex (changed order)."]}, "run_times": ["relaxations with the learned potential PET-MAD and D3(BJ) (142 atoms): 204 s on 8 vCPUs (AMD EPYC).", "search for the step's paths with the learned potential PET-MAD and D3(BJ) (148 atoms): 3,468 s on 16 vCPUs (AMD EPYC).", "r²SCAN+rVV10 relaxation in our DFT code, with the learned potential PET-MAD choosing the steps, 3 runs (142 to 148 atoms): 138 to 353 s each on 16 vCPUs (AMD EPYC, Intel Xeon).", "r²SCAN+rVV10 single point in our DFT code, with a search for lower electronic states, 5 runs (142 to 148 atoms): 119 to 1,027 s each on 16 vCPUs (AMD EPYC, AMD EPYC 9755, Intel Xeon).", "r²SCAN+rVV10 relaxation of a molecule in our DFT code, with the learned potential PET-MAD choosing the steps (6 atoms): 15 s on 8 vCPUs (AMD EPYC).", "r²SCAN+rVV10 single point of a molecule in our DFT code, with a search for lower electronic states (6 atoms): 28 s on 8 vCPUs (AMD EPYC).", "r²SCAN+rVV10 search for saddles and their ends in our DFT code, with the learned potential PET-MAD choosing the steps (148 atoms): 504 s on 16 vCPUs (AMD EPYC).", "rev-vdW-DF2 single point of a molecule in our DFT code, with a search for lower electronic states (6 atoms): 9 s on 8 vCPUs (AMD EPYC).", "RPBE single point of a molecule in our DFT code, with a search for lower electronic states (6 atoms): 5 s on 8 vCPUs (AMD EPYC).", "HSE06-D3(BJ) single point of a molecule in our DFT code, with a search for lower electronic states (6 atoms): 13 s on 8 vCPUs (AMD EPYC).", "rev-vdW-DF2 single point in our DFT code, with a search for lower electronic states (142 atoms): 104 s on 16 vCPUs (AMD EPYC).", "RPBE single point in our DFT code, with a search for lower electronic states (142 atoms): 100 s on 16 vCPUs (AMD EPYC).", "HSE06-D3(BJ) single point in our DFT code, with a search for lower electronic states (142 atoms): 22 s on one H100.", "rev-vdW-DF2 single points on 2 structures in our DFT code, with a search for lower electronic states (148 atoms): 568 s on 16 vCPUs (AMD EPYC 9755).", "RPBE single points on 2 structures in our DFT code, with a search for lower electronic states (148 atoms): 233 s on 16 vCPUs (AMD EPYC).", "HSE06-D3(BJ) single points on 2 structures in our DFT code, with a search for lower electronic states (148 atoms): 73 s on one H100.", "r²SCAN+rVV10 force constants by finite differences in our DFT code, 3 runs (142 to 148 atoms): 670 to 4,936 s each on 16 vCPUs (AMD EPYC).", "r²SCAN+rVV10 force constants by finite differences in our DFT code (6 atoms): 66 s on 8 vCPUs (AMD EPYC)."]}